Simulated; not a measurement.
{"formula": "FeSiO3", "space_group": "Pbcm", "property": "relaxed structure and ground state", "method": {"name": "BLYP", "program": "dft", "in_general": "The crystal is relaxed with density functional theory in a plane-wave PAW code, using BLYP, a GGA functional, with spin. DFT starts from a learned potential's guess (PET-MAD or PET-OMat) where that lies near the starting structure, and from the starting structure too where the guess goes far. A few collinear magnetic orders are tried wherever a moment survives, and the relaxation keeps the starting symmetry unless such an order lowers it. All this is at 0 K, for perfectly ordered crystals, without zero-point energy, spin–orbit coupling, a Hubbard U or long-range dispersion forces."}, "structure": {"cell": {"a": 10.095, "b": 9.147, "c": 5.485}, "sites": [["Fe", "8e", 0.2492, 0.0953, 0.0103], ["Si", "4d", 0.0469, 0.8376, 0.25], ["Si", "4d", 0.4454, 0.6603, 0.25], ["O", "4c", 0.5924, 0.25, 0], ["O", "4c", 0.9117, 0.25, 0], ["O", "4d", 0.1156, 0.3577, 0.25], ["O", "4d", 0.1284, 0.9924, 0.25], ["O", "4d", 0.3594, 0.5085, 0.25], ["O", "4d", 0.3931, 0.1324, 0.25]], "relaxed_in": "BLYP", "starting_structure": "a measured one from the Crystallography Open Database", "before_relaxation": {"space_group": "Pbca", "cell": {"a": 5.239, "b": 18.417, "c": 9.073}, "sites": [["Fe", "8c", 0.1259, 0.1242, 0.1539], ["Fe", "8c", 0.1338, 0.1223, 0.5145], ["Si", "8c", 0.0486, 0.7276, 0.661], ["Si", "8c", 0.211, 0.0268, 0.8346], ["O", "8c", 0.039, 0.6847, 0.166], ["O", "8c", 0.06, 0.6881, 0.5039], ["O", "8c", 0.084, 0.5523, 0.7027], ["O", "8c", 0.182, 0.1977, 0.736], ["O", "8c", 0.193, 0.567, 0.9804], ["O", "8c", 0.215, 0.5611, 0.3374]]}}, "values": {"volume_Å3_per_atom": 12.66, "density_g_per_cm3": 3.46, "formation_energy_eV_per_atom": -2.121, "band_gap_eV": 0.41, "least_direct_gap_eV": 0.45, "magnetic_order": "antiferromagnetic", "net_spin_moment_μB_per_formula_unit": 0.0, "largest_atomic_spin_moment_μB": 3.27}, "measured": ["The calculation began from the structure of COD 9006422 (Hugh-Jones et al., Physics and Chemistry of Minerals, 1997, doi:10.1007/s002690050042)."], "notes_on_the_results": {"notes": ["Relaxed FeSiO₃: space group Pbcm, 40 atoms in the primitive cell, 12.66 Å³ per atom, 3.46 g/cm³", "The crystal began in space group Pbca with 80 atoms in the primitive cell, and ended within 0.03 Å of this higher symmetry.", "Neighbours: Fe has 4 O at 1.99 to 2.04 Å and 3 Fe (1 at 2.63, 1 at 2.83 and 1 at 2.85 Å) [FeO₄, with angles of 88 to 157°]. Si1 and Si2 have 4 O at 1.64 to 1.65 Å [SiO₄ tetrahedron, angles 107 to 114°]. O1 and O2 have 2 Si at 1.64 Å (151 to 153° apart). O3, O4, O5 and O6 have 1 Si at 1.64 to 1.65 Å and 2 Fe at 1.99 to 2.04 Å. The shortest Si–Si distance is 3.18 Å and Fe–Si 3.37 Å.", "DFT ends in this structure from a learned potential's guess, which lay near the starting structure.", "Formation energy: −2.121 eV per atom, from ferromagnetic bcc Fe (space group Im-3m), Si (space group Fd-3m) and O₂ molecules.", "Magnetism: antiferromagnetic, with no net moment. Spins are parallel out to 3.94 Å, and opposed in all of the Fe–Fe pairs at 5.33 Å and in all at 5.36 Å. The spins form alternating (100) layers, 5.1 Å apart. The moments within atomic spheres, whose radii are about 0.4 of each atom's shortest bond and so grow with it, are Fe ±3.27, O3 ±0.11, O4 ±0.14, O5 ±0.14, O6 ±0.13 μB.", "This is the lowest state found from 83 collinear starts. On the structure relaxed from parallel spins, rougher runs with fewer k-points give the states these energies in meV per Fe, by the share of Fe–Fe pairs that are opposed: this order (none at 2.63 Å, all at 5.33 Å and all at 5.35 Å), −3.1; none at 2.63 Å, none at 5.33 Å and all at 5.35 Å, −1.8; none at 2.63 Å, half at 5.33 Å and half at 5.35 Å, −1.5; none at 2.63 Å, all at 5.33 Å and none at 5.35 Å, −1.3; parallel, 0; all at 2.63 Å, none at 5.33 Å and none at 5.35 Å, +153. With each relaxed and with the full k-points, this state lies 3.1 meV per Fe below parallel spins. The list leaves out further states, from +36 up. In the list, the state at +153 is a metal.", "Band gap (BLYP): 0.41 eV, indirect, from the zone-boundary point k = (0.5, 0.5, 0) to a point near k = (0.04, 0.46, 0.47). The least direct gap is 0.45 eV, at a point near k = (0.5, 0, 0.43). Here k is in the reciprocal axes of the conventional cell."]}, "run_times": {"this_calculation": ["The learned potential PET-OMat, first guess at the structure, which DFT may not use (80 atoms): 17 s on 4 vCPUs (AMD EPYC).", "BLYP single point, 87 runs (spin-polarised): from 15 s to 2.9 min (both of those: 80 atoms, 12 k-points, light settings) on 16 vCPUs, summing to 62 min.", "BLYP single point (80 atoms, 12 k-points, light settings): 81 s on 4 vCPUs (Intel Xeon).", "BLYP relaxation, 7 runs (80 atoms, spin-polarised): from 57 s (40 k-points, 2 steps) to 4.9 min (40 k-points, 15 steps) on 16 vCPUs, summing to 19 min.", "BLYP single point with band energies, 3 runs (40 atoms, 90 k-points, spin-polarised): from 41 s (bands at 7 k-points) to 82 s (bands at 70 k-points) on 16 vCPUs (AMD EPYC), summing to 2.9 min.", "Together these used 23 vCPU-hours."]}}